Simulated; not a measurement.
{"formula": "In2HfSe3", "space_group": "P2_1/m", "property": "dielectric response", "method": {"name": "r²SCAN perturbation theory for the field, and r²SCAN+rVV10 finite displacements for the vibrations, at 0 K", "program": "dft", "known_error": "In our tests against measurements, in r²SCAN, electronic permittivities were typically 5% off (81 crystals)."}, "notes": ["The values leave out spin–orbit coupling."], "caution": "Some of these results are doubtful; see the notes after them.", "structure": {"cell": {"a": 9.223, "b": 3.823, "c": 9.285, "beta": 100.01}, "sites": [["In", "2e", 0.0029, 0.25, 0.1811], ["In", "2e", 0.7529, 0.25, 0.5551], ["Hf", "2e", 0.4044, 0.25, 0.8272], ["Se", "2e", 0.1468, 0.25, 0.6587], ["Se", "2e", 0.4979, 0.25, 0.3292], ["Se", "2e", 0.679, 0.25, -0.0015]], "relaxed_in": "r²SCAN+rVV10", "starting_structure": "a guess, made by putting other elements into another crystal's structure, and relaxing or resizing it with learned potentials"}, "values": {"static_permittivity": null, "electronic_permittivity": null, "ionic_permittivity": null, "refractive_index": null, "principal_refractive_indices": null, "birefringence": null, "reflectance_below_the_gap": null, "electronic_polarisability_Å3_per_formula_unit": null, "static_permittivity_tensor": null, "electronic_permittivity_tensor": null, "born_charges_e": null, "infrared_active_frequencies_cm-1": null, "permittivity_that_each_adds": null, "other_optical_frequencies_cm-1": null, "highest_polar_longitudinal_frequency_cm-1": null}, "ground_state": {"method": "r²SCAN+rVV10", "program": "dft", "energy_above_hull_meV_per_atom": 47, "magnetic_order": "none"}, "notes_on_the_results": {"notes": ["The numbers that follow are only as calculated, and are too unsure to count as results. In r²SCAN+rVV10 the gap is only 0.09 eV, under our limit of 0.1 eV, below which the response to a field may not be converged.", "Electronic permittivity ε∞, with the ions held: 13.87 along b, and from 11.39 to 14.33 in the plane of a and c, with a mean of 13.20. Well below the gap and above the vibrations, the mean gives a refractive index of 3.633, and the birefringence is 0.409. The least direct gap is only 0.40 eV in r²SCAN+rVV10, whose gaps are usually too narrow, so the electronic permittivity and the figures that grow with it may be too large. In our tests r²SCAN's ε∞ was 7% above measurement in GaAs, but 29% in Cu₂O, whose band edge has d states.", "Born charges in e, as means over directions: In1 +2.30 (principal values +1.67, +2.31 and +2.93), In2 +2.29 (principal values +1.73, +2.05 and +3.08), Hf +5.14 (principal values +2.76, +5.71 and +6.97), Se1 −3.36 (principal values −3.97, −3.09 and −3.02), Se2 −3.27 (principal values −4.45, −3.19 and −2.19), Se3 −3.10 (principal values −3.85, −3.54 and −1.91).", "Static permittivity, with the ions free and the cell held: 39.7 along b, and from 31.2 to 35.8 in the plane of a and c, with a mean of 35.6. Of the 22.4 that the ions add to the mean permittivity, 6.64 comes from the vibration at 104 cm⁻¹ (kinetic energy 64% Se and 28% Hf), 3.78 from that at 46 cm⁻¹ (59% In, 23% Se and 18% Hf) and 2.27 from that at 39 cm⁻¹ (75% In, 13% Hf and 11% Se). The polar vibrations' mean frequency, weighted by what each adds and taken over inverse squares, is 64 cm⁻¹.", "Optical vibrations at Γ, without the longitudinal shift, run from 31 to 208 cm⁻¹, and number 33. The lowest optical vibration's kinetic energy is 87% In and 12% Se, and the highest one's 74% Se and 26% Hf. With the field that a long polar wave brings, the highest frequency in any direction is 212 cm⁻¹, and that vibration's kinetic energy is 55% Se and 42% Hf.", "The remaining notes are on the crystal's structure and ground state.", "The crystal's relaxation moved far from the starting structure.", "In r²SCAN+rVV10, a gap as narrow as this crystal's is often half the real one, or less."]}, "run_times": {"this_property": ["r²SCAN+rVV10 finite-difference Γ-point phonons with their ground state (12 atoms, 120 k-points): 15 min on 16 vCPUs (Intel Xeon).", "r²SCAN DFPT permittivity and Born charges with their ground state (12 atoms, 120 k-points, further k-points of its own for the field's response): 8.7 min on 16 vCPUs (Intel Xeon).", "Together these used 6.2 vCPU-hours."]}}